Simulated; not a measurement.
{"material": "amorphous Sb₅₅P₈Se₂₅S₁₂", "family": "selector and phase-change alloys", "design": {"base": "Sb", "second": "P", "second_percent": 8, "third": "Se", "third_percent": 25, "fourth": "S", "fourth_percent": 12}, "nominal_atomic_percent": {"P": 8.0, "S": 12.0, "Sb": 55.0, "Se": 25.0}, "method": "One cell of this glass, which learned potentials quenched from the melt and DFT then relaxed. One cell's values scatter about the glass's. The melts were cooled under a load, which was chosen to bring six trial glasses near their measured densities. So fast a quench leaves more disorder than a real glass has, and the composition may really crystallise or unmix. VASP then calculated the cells in r²SCAN+rVV10 at one k-point, without spin. A cell counts as relaxed if no force is over 0.15 eV/Å. A learned potential proposes how the ions follow a strain or a field, and directions in which it slides are pinned. That can leave one cell's modulus a fifth too high. The moduli are Voigt's averages, an upper bound. Neighbours are counted within 0.4 Å of the sum of their covalent radii but not across four-membered rings, and their means are over the atoms. The mean bond length averages each kind of bond's median. The formation energy is from the elements' crystals and molecules, whose runs had their own cutoff and k-meshes, with no correction. The electrons' responses are plain r²SCAN's. The spectrum is of independent electrons on a finer mesh, with the empty bands raised by HSE06's shift. Tauc's line is fitted where α is 100,000 to 400,000 per cm. The index is at 1550 nm, from that spectrum alone. The index leaves out the defects' absorption, below the Tauc gap or under 0.25 eV in r²SCAN. A nearly gapless cell's index can be a fifth from the others'.", "check_against_measurements": {"summary": "Against measurements on chalcogenide films and glasses, this method's mean error, and its root-mean-square error in a change, were: density 3% low and 4% (32 cases, and 1 with no value); Young's modulus 14% low and 20% (32 cases); index 7% high and 11% (18 cases); dielectric constant κ 4% high and 24% (8 cases, and 2 with no value); Tauc gap 22% low and 29% (27 cases). Over amorphous materials of all sorts, they were 1% high and 2% for 50 bond lengths, and 1% high and 13% for 53 coordination numbers. Between like materials the Tauc gap did no better than predicting no change. There were too few cases to judge dielectric constant κ. No formation energy or thermal conductivity was compared.", "properties": {"density": {"bar": "met", "least_change_taken_as_resolved": "10%"}, "Young's modulus": {"bar": "missed, with an error in a change of 20%, against a bar of 13% and 44% for predicting no change", "least_change_taken_as_resolved": "22%"}, "refractive index": {"bar": "missed, with an error in a change of 11%, against a bar of 3.5% and 22% for predicting no change", "least_change_taken_as_resolved": "13%"}, "mean bond length": {"bar": "missed, with an error in a change of 2.7% among films, against a bar of 2% and 22% for predicting no change", "least_change_taken_as_resolved": "4%"}, "mean coordination number": {"bar": "missed, with an error in a change of 13% (15% among films), against a bar of 10% and 69% for predicting no change", "least_change_taken_as_resolved": "17%"}}, "failed": {"Tauc gap, between like materials": "an error in a change of 29%, against a bar of 9% and 24% for predicting no change"}}, "atoms_in_the_cell": {"P": 8, "S": 12, "Sb": 56, "Se": 25}, "density_g_per_cm3": 5.266, "youngs_modulus_gpa": 28.097, "mean_coordination": 2.713, "mean_bond_length_angstrom": 2.688, "formation_energy_ev_per_atom": -0.045, "bulk_modulus_gpa": 20.543, "shear_modulus_gpa": 11.044, "failures": [], "structure_from_the_learned_potential": {"cubic_cell_side_angstrom": 14.299, "positions_angstrom": {"P": [[9.321, 7.74, 8.204], [11.508, 10.287, 3.233], [10.976, 6.811, 9.364], [9.496, 5.287, 10.088], [6.528, 5.575, 8.352], [9.434, 9.666, 9.3], [7.898, 6.747, 9.653], [5.97, 3.727, 9.38]], "S": [[2.952, 1.216, 4.957], [4.345, 12.17, 8.542], [12.33, 8.906, 7.789], [6.781, 3.531, 3.834], [9.76, 13.25, 9.113], [2.851, 9.164, 1.074], [0.815, 7.678, 13.156], [11.473, 5.851, 5.705], [3.276, 5.643, 10.597], [13.253, 5.472, 11.077], [12.838, 9.22, 2.03], [5.612, 13.41, 5.618]], "Sb": [[0.899, 10.552, 8.724], [1.112, 0.231, 6.673], [5.963, 8.667, 10.74], [4.699, 5.901, 4.436], [0.484, 1.925, 11.278], [2.683, 11.63, 6.67], [4.557, 9.471, 6.344], [4.603, 2.287, 6.635], [0.551, 4.449, 12.704], [7.059, 10.533, 8.745], [8.097, 2.385, 10.012], [6.921, 0.438, 2.568], [7.32, 4.475, 1.532], [5.247, 11.667, 13.121], [13.268, 14.152, 4.198], [1.352, 3.428, 8.945], [5.438, 0.864, 13.169], [1.086, 12.784, 2.598], [9.444, 11.545, 2.041], [11.158, 13.936, 2.12], [0.448, 10.456, 12.813], [3.042, 1.103, 8.787], [13.391, 11.394, 0.859], [7.928, 12.661, 10.649], [5.129, 10.082, 1.261], [2.67, 12.22, 10.317], [11.733, 7.494, 13.338], [7.769, 7.992, 3.1], [12.967, 7.807, 5.71], [7.621, 13.584, 7.058], [6.108, 11.236, 4.563], [9.247, 8.466, 0.163], [10.5, 11.743, 13.65], [3.214, 7.43, 13.687], [13.237, 0.23, 0.06], [12.124, 1.71, 10.295], [0.337, 4.343, 4.289], [9.146, 0.162, 13.265], [10.585, 1.152, 6.213], [0.304, 7.505, 10.58], [12.956, 11.44, 5.114], [12.221, 5.054, 7.916], [10.843, 10.901, 7.498], [0.595, 6.231, 2.075], [13.648, 2.485, 2.258], [12.938, 4.698, 0.545], [9.275, 1.689, 1.448], [12.002, 13.164, 10.798], [12.468, 9.416, 11.277], [13.236, 12.585, 8.291], [4.382, 7.012, 8.874], [5.31, 4.519, 11.739], [11.398, 1.994, 13.032], [8.706, 4.477, 5.059], [10.061, 5.235, 12.596], [2.809, 3.201, 3.418]], "Se": [[6.345, 0.308, 9.867], [8.118, 1.931, 6.875], [9.487, 13.332, 5.124], [6.886, 7.078, 5.439], [5.28, 2.004, 1.236], [0.123, 6.38, 7.568], [10.608, 2.779, 4.199], [1.719, 1.821, 1.477], [7.145, 12.865, 0.755], [0.977, 10.701, 4.248], [4.24, 11.887, 2.868], [7.672, 2.938, 12.577], [3.652, 10.012, 11.546], [5.827, 6.714, 1.789], [3.181, 8.016, 4.686], [13.957, 2.311, 7.207], [3.711, 2.546, 12.209], [7.915, 6.446, 13.438], [10.42, 8.859, 4.54], [8.461, 10.261, 12.772], [0.016, 13.114, 12.232], [2.776, 5.331, 0.938], [9.372, 5.815, 2.755], [3.53, 4.639, 6.635], [3.45, 13.411, 13.683]]}}, "structure_relaxed_by_dft": {"cubic_cell_side_angstrom": 14.378, "positions_angstrom": {"P": [[9.384, 7.81, 8.228], [11.47, 10.36, 3.247], [11.06, 6.891, 9.384], [9.602, 5.375, 10.125], [6.559, 5.564, 8.456], [9.524, 9.703, 9.377], [7.973, 6.796, 9.679], [5.942, 3.817, 9.589]], "S": [[2.958, 1.134, 4.9], [4.463, 12.226, 8.456], [12.525, 9.029, 7.818], [6.763, 3.567, 3.847], [9.818, 13.429, 9.13], [2.904, 9.116, 1.001], [0.874, 7.634, 13.185], [11.416, 5.963, 5.799], [3.28, 5.734, 10.732], [13.306, 5.506, 11.09], [12.825, 9.215, 2.16], [5.753, 13.437, 5.481]], "Sb": [[0.97, 10.745, 8.739], [1.032, 0.223, 6.795], [6.098, 8.73, 10.736], [4.655, 5.935, 4.415], [0.478, 1.905, 11.16], [2.688, 11.746, 6.621], [4.396, 9.46, 6.426], [4.586, 2.22, 6.522], [0.548, 4.365, 12.654], [7.193, 10.601, 8.726], [8.042, 2.38, 10.127], [6.97, 0.589, 2.616], [7.358, 4.523, 1.559], [5.292, 11.725, 13.185], [13.589, 14.358, 4.323], [1.373, 3.514, 8.913], [5.396, 0.858, 13.25], [1.216, 12.76, 2.812], [9.46, 11.709, 2.005], [11.109, 14.075, 2.346], [0.432, 10.654, 13.064], [3.116, 1.244, 8.808], [13.466, 11.526, 1.099], [8.046, 12.72, 10.659], [5.173, 10.012, 1.199], [2.806, 12.409, 10.271], [11.871, 7.599, 13.637], [7.78, 8.037, 3.163], [12.994, 7.845, 5.71], [7.682, 13.641, 7.099], [6.094, 11.15, 4.664], [9.28, 8.501, 0.226], [10.564, 11.979, 13.717], [3.292, 7.393, 13.663], [13.004, 0.043, 0.145], [12.164, 1.674, 10.328], [0.346, 4.25, 4.151], [9.101, 0.198, 13.274], [10.591, 1.287, 6.408], [0.265, 7.604, 10.747], [12.878, 11.642, 5.123], [12.328, 5.134, 7.935], [10.924, 10.932, 7.544], [0.623, 6.144, 1.963], [13.747, 2.294, 2.115], [13.029, 4.56, 0.447], [9.371, 1.729, 1.372], [12.156, 13.196, 10.83], [12.511, 9.517, 11.591], [13.316, 12.717, 8.257], [4.417, 7.029, 8.967], [5.309, 4.566, 11.971], [11.442, 1.961, 13.081], [8.695, 4.501, 5.1], [10.329, 5.337, 12.603], [2.822, 3.061, 3.322]], "Se": [[6.368, 0.245, 9.938], [8.066, 1.936, 6.979], [9.628, 13.529, 5.23], [6.813, 7.108, 5.48], [5.295, 2.075, 1.221], [0.156, 6.397, 7.427], [10.643, 2.835, 4.32], [1.753, 1.578, 1.422], [7.147, 13.029, 0.86], [0.828, 10.673, 4.457], [4.282, 11.749, 2.879], [7.595, 2.974, 12.659], [3.728, 10.161, 11.582], [5.9, 6.755, 1.728], [3.104, 8.037, 4.683], [14.122, 2.437, 7.089], [3.674, 2.56, 12.312], [8.113, 6.406, 13.53], [10.373, 8.996, 4.629], [8.535, 10.317, 12.913], [0.146, 13.101, 12.137], [2.796, 5.261, 0.811], [9.39, 5.858, 2.837], [3.565, 4.616, 6.559], [3.48, 13.446, 13.848]]}}, "run_times": ["melt and quench on a learned NEP in LAMMPS, and an anneal on PET-MAD-S 1.6, 6 runs (99 to 101 atoms): 752 to 999 s each on 4 vCPUs (AMD EPYC, Intel Xeon).", "r²SCAN+rVV10 relaxation in VASP, 6 runs (99 to 101 atoms): 615 to 1,136 s each on 16 vCPUs (AMD EPYC, Intel Xeon).", "r²SCAN response to a field in VASP (99 atoms): 2,426 s on 16 vCPUs (AMD EPYC).", "r²SCAN+rVV10 force constants in VASP (99 atoms): 606 s on 16 vCPUs (Intel Xeon).", "r²SCAN+rVV10 elastic constants in VASP, 6 runs (99 to 101 atoms): 770 to 1,644 s each on 16 vCPUs (AMD EPYC, Intel Xeon).", "HSE06 levels in VASP, 4 runs (99 to 101 atoms): 191 to 368 s each on 16 vCPUs (AMD EPYC, Intel Xeon).", "r²SCAN optical spectrum in VASP, 4 runs (99 to 101 atoms): 377 to 785 s each on 16 vCPUs (AMD EPYC, Intel Xeon).", "r²SCAN response to a field in VASP, with no result, 3 runs: 81 to 10,526 s each on 16 vCPUs (AMD EPYC)."]}